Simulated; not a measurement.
{"formula": "InTeSe3", "space_group": "P2_1/m", "property": "surface energy and work function", "of": {"face": "(1 0 0)", "termination": "Se, with Te at 0.63 Å, Se at 1.18 Å and In at 3.66 Å beneath it as cut"}, "method": {"name": "r²SCAN+rVV10 on a slab", "program": "dft", "known_error": "In our r²SCAN tests, work functions were 0.2 eV too low on average and up to 0.7 (37 faces of 16 crystals), and five elements' mean surface energies within 21% of measurement; compounds' are untested."}, "notes": ["The surface stress is rough: in our test on one face of a metal, it went from 0.8 to 1.9 N/m with the mesh and the thickness.", "Layers, chains or molecules can stay where the learned potential left them, with forces under the limit, so the outer atoms' moves are unsure.", "The cut isn't flat, but goes round some atoms.", "The cut breaks 10.0 In–Se (2.92 Å) bonds per nm², besides 5.0 Te–Se (3.18 Å) contacts, for the two new faces together.", "The slab is bare and stoichiometric. A learned potential (PET-OMat) chose its cut and starting positions, from which r²SCAN+rVV10 relaxed it, with its middle held. A reconstruction may have been missed, and no other thickness was tried.", "The values leave out spin–orbit coupling."], "caution": "Some of these results are doubtful; see the notes after them.", "values": {"surface_energy_J_per_m2": 0.42, "work_function_eV": 5.46, "tensile_surface_stress_averaged_over_directions_N_per_m": -0.1, "outer_atoms_move_out_from_slab_middle_A": {"Se": 0.53}}, "structure": {"cell": {"a": 6.949, "b": 3.885, "c": 10.322, "beta": 92}, "sites": [["In", "2e", 0.2238, 0.25, 0.0188], ["Te", "2e", 0.3395, 0.25, 0.6468], ["Se", "2e", -0.0731, 0.25, 0.8403], ["Se", "2e", 0.5812, 0.25, 0.142], ["Se", "2e", 0.7505, 0.25, 0.5205]], "relaxed_in": "r²SCAN+rVV10", "starting_structure": "a calculated one from the Alexandria database", "slab": {"atoms": 20, "thickness_A": 13.9, "surface_cell": {"a": 3.89, "b": 10.32, "gamma": 90.0}}}, "ground_state": {"method": "r²SCAN+rVV10", "program": "dft", "energy_above_hull_meV_per_atom": 63, "magnetic_order": "none"}, "notes_on_the_results": {"notes": ["Relaxing moves Se atoms by up to 2.5 Å, so the values are of a face that has rearranged, and may no longer end as it was cut.", "The remaining notes are on the crystal's structure and ground state.", "The crystal's relaxation moved far from the starting structure."]}, "run_times": {"this_property": ["The learned potential PET-OMat, first guess at the structure, which DFT may not use (10 atoms): 11 s on 4 vCPUs (AMD EPYC).", "The learned potential PET-OMat, screening and relaxations of candidate slabs, 3 runs (at most 112 atoms): from 47 s (1 face) to 12 min (14 faces) on 16 vCPUs (AMD EPYC), summing to 14 min.", "r²SCAN+rVV10 relaxation in a fixed cell, 3 runs (cell with vacuum): from 46 s (30 atoms, 30 k-points, 6 steps) to 1.7 min (20 atoms, 40 k-points, 11 steps) on 16 vCPUs (AMD EPYC), summing to 4.0 min.", "r²SCAN+rVV10 single point, 6 runs: from 25 s (10 atoms, 840 k-points) to 48 s (30 atoms, 70 k-points, cell with vacuum) on 16 vCPUs (AMD EPYC), summing to 3.0 min.", "Together these used 5.7 vCPU-hours.", "These runs were for 3 cuts of its faces together."]}}